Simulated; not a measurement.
{"title": "A matched pair for the selective deposition of Mo: MoOCl₄, with no inhibitor, on Mo(110) and on nitrided HfO₂", "precursor": "MoOCl₄ [tetrachlorooxomolybdenum]", "co-reactant": "H₂ [hydrogen]", "series": ["Selective deposition: each precursor, with no inhibitor, on two surfaces. The first is bare Mo(110), and the second is aminated monoclinic HfO₂(001), with 3.8 bridging NH₂ and 3.8 bridging OH per nm²", "Selective deposition: MoOCl₄ [tetrachlorooxomolybdenum], with no inhibitor, on two surfaces. The first is bare Mo(110), and the second is each member in turn"], "method": "Plane-wave PAW DFT, on periodic slabs. Learned potentials quenched any glass and proposed the poses and paths, and r²SCAN+rVV10 refined the lowest, so it gives the structures, bond lengths and charges. The other functionals' energies are single points on those structures, with hybrids only where the slab has a gap. A lower pose or path may exist, and only a few sorts of first reaction were searched.", "known_errors": "Such calculations failed our test of whether they predict a measured selectivity. A kinetic rule, which we fixed beforehand, turned their energies into a call of growth on one surface, on the other, or with no selectivity. It was right for 22 of 50 published cases (44%), where always saying “no selectivity” is right for 25. Of the 25 selective cases it got 6 and had 3 backwards, and it called 9 of the other 25 selective. Where all the functionals agreed it was right for 19 of 38. On 24 further cases it got 11, as does that same guess. This tests the slabs, the energies and that rule together, and says nothing of any one energy's accuracy. The simpler comparisons of rates that are given here weren't tested themselves, and neither they nor the methods' agreement should be read as a forecast of whether or where a film grows. Each surface is one small, ideal patch, which is taken to stay as it is. A rate is that of the most reactive site that was found, however scarce, so a face with few such sites can seem as reactive as one with many. Steps, grain boundaries, dirt, later reactions, the precursor's decomposition in the gas and the growth of nuclei are left out, so a ratio of first steps' rates isn't a film's selectivity. This method's transition states missed our check against measurements: r²SCAN+rVV10 put 18 of 19, mostly of small molecules on silicon and metals, lower against the gas than experiments do, and was off by 0.38 eV on average (76% of their mean size, or 3.7 decades in a rate at 250 °C), and rev-vdW-DF2 by 0.30 eV (59%). A second check judged r²SCAN+rVV10's mean errors by pass marks that we fixed beforehand. Its measurements are mostly of small molecules, and its desorptions mostly of weakly bound ones, near 200 K. The 55 free-energy barriers to desorption from metals were 22% off, mostly too high, which passes, but is no better than guessing one value for all (rev-vdW-DF2 was 30% off, mostly too low, and misses). Without Au and Ag r²SCAN+rVV10's error is 32%, which would miss. The 31 on bare oxides and graphite were 18% off, which passes (rev-vdW-DF2 was 29% off, and misses). The 20 prefactors of desorption were 1.5 decades off, mostly too high, which only just passes, but is no better than guessing one value for all. The 16 free-energy barriers to a first reaction on metals were 26% off, mostly too low, which misses (rev-vdW-DF2 was 26% off, mostly too low, and misses). The 14 free-energy barriers to a layer's decomposition on metals were 51% off, mostly too high, which misses, and is no better than guessing one value for all (rev-vdW-DF2 was 50% off, and misses). The worst was four times too high, in a perfect layer that left its fragments no free site, and 3 more layers gave no value. The 10 chances that a precursor reacts at a collision were 4.2 decades off, too high in 8, which misses, and is no better than guessing one value for all (rev-vdW-DF2 was 4.0 decades off, too high in 8, and misses). About half of those references are our estimates from the dose that saturates a face, whereas the calculation is for its best site. The 12 chances that H₂ or CH₄ reacts at a collision with a metal were 1.6 decades off, too high in 12, which passes (rev-vdW-DF2 was 1.0 decades off, too high in 10, and passes). The 43 full layers' densities were 27% off, which misses. On metals the outcome was right for 42 of 43 molecules that react on heating, and 18 of 27 that leave whole, which misses. Another 5 of its slowest cases hadn't ended. No rate was checked for a precursor of Mo, Ru or Hf, on a native oxide, or for any precursor on a layer. The nitrided HfO₂ slab isn't in its lowest form. The values here count from the slab as it was prepared, unless they say otherwise. We didn't test whether a state has taken a lower form.", "definitions": "Energies are electronic ones, in eV, with no zero-point term. A binding energy, a top and a reaction energy count from the surface and the molecule apart, and are negative where they lie lower. A reaction's top is its highest saddle, or what stands in for one, and its products may lie higher still. Its barrier is that top above the whole molecule's bound state, as it's given. No barrier was searched between that state and the gas or a path's start, so the desorption barrier is taken as the binding's size. A reaction's values are those of the site where its path was followed, and its product may lie lower at another. A table of the fastest reaction's rates takes each method's own fastest at each temperature. A star marks what is bound to the surface, and ·H a molecule or ligand that has taken up a hydrogen.", "rates": {"about": "Rates are by transition-state theory, from each named method's energies on r²SCAN+rVV10's structures, with a value for each temperature. The spread is the range of the methods' logarithms. rev-vdW-DF2 and optB88-vdW are close kin, so their agreement shows little. Gases are ideal, with their translation, rigid rotation, symmetry number and spin. Calculated vibrations are r²SCAN+rVV10's harmonic ones, of the whole molecule and of the surface's light atoms that it engages. A small imaginary one counts as real, and any under 50 cm⁻¹ is raised to that. Estimated vibrations come from a rule of ours, which turns a gas's rigid motions into soft vibrations and is fitted to calculated ones, so their prefactors are only typical ones. On 919 calculated states, most of them outside that fit, it misses the free energy's thermal part by 12% on average (about 13-fold in a rate at 280 °C), and by far more with bulky ligands, so it's shifted to match a like calculated state where there is one. Every site is taken to cover 0.2 nm², to match the calculated one, to ignore its neighbours and to trap each molecule that strikes it while it's empty. Desorption follows from that by detailed balance. “At once” marks a constant over kT/h, about 10¹³ s⁻¹, where this theory fails and no spread is given. A reaction's rate is how fast an unreacted site is converted for good, if that were its only reaction. A product can fall back until its by-product leaves, or until a further step uses it up, which is assumed to take a second. Only the time that a site spends unreacted is counted, so a rate can exceed that step's. An H atom that splits off an arriving molecule on a metal is assumed not to return. The rate includes the wait for a molecule, so it can't exceed the collisions, and methods that all reach that limit may still differ on the barrier. Tunnelling, other conformers and a weakly bound molecule's free gliding are left out, so the spread isn't the whole error. These are single steps on an ideal face, and not rates of growth.", "celsius": [250, 400, 550], "pressures_Pa": {"precursor": 10, "co-reactant": 100}}, "surfaces": {"Mo(110)": {"is": "bare Mo(110)", "work_function_eV": {"r²SCAN+rVV10": 4.74}}, "nitrided HfO₂": {"is": "aminated monoclinic HfO₂(001), with 3.8 bridging NH₂ and 3.8 bridging OH per nm²", "slab's_band_edges_from_the_vacuum_eV": {"r²SCAN+rVV10": {"highest_filled": -6.02, "lowest_empty": -1.75}, "HSE06-D3(BJ)": {"highest_filled": -6.7, "lowest_empty": -1.33}}}}, "precursor_on_the_clean_surfaces": {"Mo(110)": {"cell": "1.12 nm², 64 atoms before the gas, 3×3 k-points and 540 eV", "doubts": ["Some of these results are doubtful; see the notes after them."], "whole_molecule": "No adsorbed state in which it stays whole is given.", "fastest_reaction_by_r²SCAN+rVV10_at_400_C": {"equation": "MoOCl₄ → MoOCl₃* + Cl*", "doubts": ["Some of these results are doubtful; see the notes after them."], "sort": "scission of its Mo–Cl bond", "bader_charge_of_the_gas's_atoms_at_its_end_e": -2.13, "reaction_energy_eV": {"r²SCAN+rVV10": -7.1, "rev-vdW-DF2": -6.48, "optB88-vdW": -6.42, "spread": "0.68 eV (10%)"}, "vibrations": "calculated", "notes_on_the_results": {"doubts": ["No barrier was found on the path to its product, so its rate is an upper limit."]}}, "other_reactions": [{"equation": "MoOCl₄ → MoCl₄* + O*", "doubts": ["Some of these results are doubtful; see the notes after them."], "r²SCAN+rVV10": {"reaction_energy_eV": -8.04}, "notes_on_the_results": {"doubts": ["Its saddle is DFT's version of a proposed path's top, and wasn't joined to the reactants and the product, so a higher one may lie on the way.", "Its reaction energy is that of a lower form of the product, to which no way was calculated."]}}], "notes_on_the_results": {"doubts": ["No bound state of the whole molecule was found.", "The search for poses also met a reacted state (MoOCl₄ → MoOCl* + Cl* + Cl* + Cl*) at about -8.4 eV in r²SCAN+rVV10, below the bound molecule and every product on the surface that is given. No path to it is given, so the molecule may be held more firmly than these values and rates suggest."]}}, "nitrided HfO₂": {"cell": "1.06 nm², 128 atoms before the gas, 1×1 k-points and 540 eV", "doubts": ["Some of these results are doubtful; see the notes after them."], "whole_molecule": {"held_by": "1 bond between its Mo and the face's O, 2 bonds between its Cl and the face's Hf, 3 hydrogen bonds between its Cl and the face's H and 1 hydrogen bond between its O and the face's H", "shortest_distances_Å": {"its Mo to the face's O": 1.93, "its Cl to the face's Hf": 2.76, "its Cl to the face's H": 2.22}, "its_most_stretched_bond": "Mo–Cl, by 11%", "bader_charge_of_the_bound_molecule_e": -0.32, "binding_energy_eV": {"r²SCAN+rVV10": -1.33, "rev-vdW-DF2": -0.96, "optB88-vdW": -1.15, "HSE06-D3(BJ)": -1.54, "spread": "0.58 eV (44%)"}, "vibrations": "calculated"}, "fastest_reaction_by_r²SCAN+rVV10_at_400_C": {"equation": "O–H* + MoOCl₄ → O–MoOCl₃* + HCl", "doubts": ["Some of these results are doubtful; see the notes after them."], "sort": "exchange of its Cl with the face's O–H", "lengths_at_its_top_Å": {"O–H, parting": 1.76, "H–Cl, forming": 1.36, "Mo–O, forming": 1.89}, "barrier_eV": {"r²SCAN+rVV10": 0.3, "rev-vdW-DF2": 0.24, "optB88-vdW": 0.18, "HSE06-D3(BJ)": 0.39, "spread": "0.21 eV (70%)"}, "reaction_energy_with_the_by_product_in_the_gas_eV": {"r²SCAN+rVV10": -0.33, "rev-vdW-DF2": -0.14, "optB88-vdW": -0.31, "HSE06-D3(BJ)": -0.47, "spread": "0.33 eV (100%)"}, "vibrations": "calculated and estimated", "log10_prefactor_per_second_at_400_C": 12.9, "notes_on_the_results": {"doubts": ["An approximate top stands in for its transition state, so its rate is rough.", "Its saddle is DFT's version of a proposed path's top, and wasn't joined to the reactants and the product, so a higher one may lie on the way."]}}, "other_reactions": [{"equation": "MoOCl₄ → MoOCl₃* + Cl* (one of its paths)", "doubts": ["Some of these results are doubtful; see the notes after them."], "r²SCAN+rVV10": {"reaction_energy_eV": -1.74}, "notes_on_the_results": {"doubts": ["At 400 °C its product mostly falls back.", "Its saddle is very loose, or another motion's."]}}, {"equation": "MoOCl₄ → MoOCl₃* + Cl* (one of its paths)", "no_result": "DFT followed it, but its top, its product or its rate was unsound, so its values are left out. As calculated it wasn't clearly faster than those that are given, though it might be."}], "notes_on_the_results": {"doubts": ["D3's coefficients for Mo switch near these structures, by a step of about 0.11 eV for each such atom, so HSE06-D3(BJ)'s values are less sure."]}}}, "co_reactant_on_the_clean_surface": {"Mo(110)": {"cell": "1.12 nm², 64 atoms before the gas, 3×3 k-points and 510 eV", "whole_molecule": {"held_by": "2 bonds between its H and the face's Mo", "shortest_distances_Å": {"its H to the face's Mo": 1.88}, "its_most_stretched_bond": "H–H, by 17%", "bader_charge_of_the_bound_molecule_e": -0.17, "binding_energy_eV": {"r²SCAN+rVV10": -0.5, "rev-vdW-DF2": -0.4, "optB88-vdW": -0.35, "spread": "0.15 eV (30%)"}, "vibrations": "calculated", "desorption": {"log10_prefactor_per_second_at_400_C": 14.4, "log10_rate_constant_per_second": {"r²SCAN+rVV10": [10.2, 11.2, 11.7], "rev-vdW-DF2": [11.1, 11.9, 12.3], "optB88-vdW": [11.6, 12.3, 12.6], "spread": [1.4, 1.1, 0.9]}}}, "fastest_reaction_by_r²SCAN+rVV10_at_400_C": {"equation": "H₂ → H* + H*", "doubts": ["Some of these results are doubtful; see the notes after them."], "sort": "scission of its H–H bond", "lengths_at_its_top_Å": {"H–H, parting": 1.06}, "bader_charge_of_the_gas's_atoms_at_its_end_e": -0.98, "barrier_eV": {"r²SCAN+rVV10": 0.05, "rev-vdW-DF2": 0.07, "optB88-vdW": 0.08, "spread": "0.03 eV"}, "top_eV": {"r²SCAN+rVV10": -0.45, "rev-vdW-DF2": -0.34, "optB88-vdW": -0.27, "spread": "0.18 eV (40%)"}, "reaction_energy_eV": {"r²SCAN+rVV10": -1.62, "rev-vdW-DF2": -1.41, "optB88-vdW": -1.33, "spread": "0.29 eV (18%)"}, "vibrations": "calculated", "log10_prefactor_per_second_at_400_C": 13.0, "notes_on_the_results": {"doubts": ["By r²SCAN+rVV10 at 400 °C its H could return within a second, so its rate holds only if that H is carried off."]}}, "log10_rate_of_the_fastest_reaction_per_site_per_second": {"r²SCAN+rVV10": [6.2, 6.2, 6.1], "rev-vdW-DF2": [6.2, 6.1, 6.0], "optB88-vdW": [6.2, 6.0, 5.9], "spread": [0.0, 0.2, 0.2]}}}, "comparison": {"about": "These are calculated steps on ideal slabs, and no forecast of whether or where a film grows, even where the methods agree. A rule that we built on such steps called 22 of 50 published cases of selective deposition rightly (44%), where always saying “no selectivity” gets 25. What follows comes from the same states as the rates above. The precursor's uptake is how often an empty site gains it for at least a second. Where the bound molecule stays that long, every collision is assumed to count, less any that a calculated saddle before that state turns back. Otherwise it's the collisions times the chance of its likeliest reaction that leaves its central atom there. It has a range where a product can fall back or carry that atom off, or where the whole molecule, if it ignored its neighbours, would fill most sites but leaves within a second, as the further step that uses that state up takes a second or no time. Where r²SCAN+rVV10 has a by-product leave within that second, its calculated exit is the further step, and gives no range.", "log10_of_the_precursor's_uptake_on_Mo(110)_over_that_on_nitrided HfO₂": {"r²SCAN+rVV10": [0.0], "rev-vdW-DF2": [0.6, 1.0, 1.3], "optB88-vdW": [0.0, 0.2, 0.4]}, "at_400_C": "By r²SCAN+rVV10, on Mo(110) the precursor is taken up by reacting (MoOCl₄ → MoOCl₃* + Cl*), at about 10^4 s⁻¹. On Mo(110) DFT didn't search for a barrier on the way to that path's start, so the rate may be too high. On nitrided HfO₂ the precursor is taken up by reacting (O–H* + MoOCl₄ → O–MoOCl₃* + HCl), at very roughly 10^4 s⁻¹. On nitrided HfO₂ the top is approximate, so the rate is rough. On nitrided HfO₂ part of that reaction's way has no calculated top, so the rate may be too high. Its calculated uptake is within tenfold on the two by r²SCAN+rVV10 and optB88-vdW, but at least tenfold faster on Mo(110) by rev-vdW-DF2. It's over 1 s⁻¹ on both by all 3 methods."}, "run_times": {"about": "Measured hours of all the calculations that this pair draws on, most of which other records share. A card is a GPU.", "programs": ["dft", "dft", "PET-MAD-S 1.6.0", "simple-dftd3 1.7"], "r²SCAN+rVV10": {"core_hours": 624.48, "card_hours": 0.03}, "rev-vdW-DF2": {"core_hours": 21.95}, "optB88-vdW": {"core_hours": 25.21}, "HSE06-D3(BJ)": {"core_hours": 41.13}, "ωB97M-V": {"core_hours": 83.22}, "searches, and other runs": {"core_hours": 243.29, "card_hours": 0.17}}}